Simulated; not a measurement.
{"capacitor": "A film of polar (Pca2₁) Hf₀.₅Zr₀.₅O₂ (001), 10 cation planes thick, at the polar bulk's lattice, between Ni(001) electrodes", "model": "It's a periodic stack at 0 K, which starts as one domain with abrupt, coherent interfaces, though the search may move their outermost anions. One slab of the electrode joins the film's top to the next image's bottom, which shorts the capacitor. The cell's area is 52.8 Å², each plane has 4 of the film's cations, and the electrodes are strained onto it. The alloy is one ordered arrangement, with the same composition in every layer, so its gap can differ from a random alloy's. Unless a change is named, the film starts stoichiometric, with each face ending in half of a plane of O, one for each outermost cation. Polarisation is counted from the cubic fluorite's, with every O kept between its two planes of cations.", "method": "Plane-wave PAW DFT in VASP 6.6.1 at 520 eV, with 4 irreducible k-points, Gaussian smearing of 0.15 eV and collinear spin. For each face the learned potential PET-MAD proposed structures, from a basin-hopping search of the registry and the outermost atoms' places, at one orientation of the electrode. Where it found several low ones, they were ranked by three DFT steps each, in a film of 6 cation planes whose middle was held as in the bulk. The whole stack's atoms and its third cell vector were then relaxed in r²SCAN+rVV10, with PET-MAD proposing the steps. Every other method is a single point on that structure. A barrier is the distance from the Fermi level to the film's band edge, extrapolated to its outermost cations along the straight line of the electrostatic potential at its middle's atoms, whose slope is the field. In a polar (001) fluorite that line is fitted with a tail from each face, which falls to 31% a plane, so its field is the one that the middle would have without the faces' distortions. r²SCAN+rVV10's edges are those of a crystal that repeats the film's middle, on a Γ-centred mesh and without spin–orbit coupling. Each other method's edges are those, moved by its difference from r²SCAN+rVV10 in the bulk. r²SCAN+rVV10, PBEsol, LDA and RPBE, whose gaps are too small, are each self-consistent in the whole stack. The values with HSE06's edges keep r²SCAN+rVV10's potential and Fermi level in the stack. The polarisation is the Berry phase of the crystal that repeats the middle, and the displacement field adds the electrons' response to the film's field, by PBEsol's optical permittivity. A layer's offset is null where it lacks a fifth or more of the bulk's anions. A contact is a pair within 1.2 times the sum of its covalent radii, and isn't a bond where anions lie between two metals.", "known_errors": "These ideal interfaces miss our marks against measured ones, which are rough, oxidised and full of defects. Our 52 barriers with HSE06's edges are a mean of 0.6 eV (28%) off, counting three that we couldn't calculate as wholly wrong, and their changes between electrodes 0.47 eV (94%), with 71% of signs right. In GaN the Fermi level always came out too near the valence band, by up to 1.2 eV. In our own tests, HSE06 in the whole stack differed from its edges alone by a mean of 0.15 eV, and by up to 0.7 (25%). An electrode twice as thick moved two stacks' barriers by up to 0.07 eV (3%), and Quantum ESPRESSO matched VASP's PBEsol barriers to a mean of 0.01 eV (under 1%). The barriers' changes on switching also miss our mark. Eight are a mean of 0.7 eV (130%) from measured ones, which is worse than guessing no change. SrRuO₃'s screening length on BaTiO₃ is 2.1 and 3.4 times two measured ones. An electrode twice as thick moved two stacks' changes by 0.05 eV (14 and 10%). Faces of nearly the same energy can have very different barriers, and the search can miss a lower one. Between HfO₂, Hf₀.₅Zr₀.₅O₂ and ZrO₂ on one electrode, beyond the usual shift between those films, 30% of the barriers differed by over 0.25 eV (14% of their mean), and the worst by 2.5 eV, which can reverse the change on switching. So such a difference may come from the face that was found, and not from the film or electrode.", "numerical_checks": "The relaxation took 5 DFT points, and left a largest force of 0.017 eV/Å. With the faces' tails fitted, r²SCAN+rVV10's voltage across the film, as the top's barrier less the bottom's, is 0.48 V, where a plain line gives 0.30. A finer k-mesh moves PBEsol's barriers by up to 0.002 eV (0.1% of its gap), and the voltage across the film from 0.460 to 0.457 V (by 1%).", "the_film's_bulk": {"lattice": "stress-free", "atoms_in_its_cell": 12, "that_cell's_r²SCAN+rVV10_edges_A": [5.245, 5.035, 5.057], "angles_deg": [90.0, 90.0, 90.0], "gaps_eV": {"r²SCAN+rVV10": 4.59, "PBEsol": 4.03, "LDA": 3.97, "RPBE": 4.14, "TASK": 5.33, "HSE06": 5.75}, "the_polar_phase's_r²SCAN+rVV10_polarisation_across_the_film_uC_per_cm2": 54.7, "its_PBEsol_optical_permittivity": 5.22}, "the_electrodes": {"crystal": "fcc Ni", "face": "Ni(001)", "r²SCAN+rVV10_bulk_a_b_c_A": [3.469, 3.469, 3.469], "principal_strains_to_fit_the_film_percent": [0.8, -3.2], "atomic_planes": 6, "atoms_in_its_first_plane": {"Ni": 9}}, "on_switching": {"about": "The downward state is the upward one inverted. Each polarity has its own lowest interfaces, so these include any change in their bonding or registry, which a real electrode may not follow. The effective screening length is ε₀ times the barrier's change over the displacement field's, and is negative where that bonding outweighs the imperfect screening.", "either_electrode": {"electron_barrier_with_the_polarisation_pointing_away_less_towards_it_eV": {"r²SCAN+rVV10": -0.48, "PBEsol": -0.46, "LDA": -0.45, "RPBE": -0.47, "the_methods_agree_in_sign": "yes", "PBEsol_on_a_finer_k-mesh": -0.46}, "r²SCAN+rVV10_effective_screening_length_A": -0.036}}, "polarised_upwards": {"outcome": "It stays polar, with 106% of the bulk's polarisation across its middle.", "between_the_outermost_cation_planes_A": 22.58, "barriers_at_the_bottom_and_top_eV": {"HSE06's edges on r²SCAN+rVV10's line-up": {"for_electrons": [2.36, 2.83], "for_holes": [3.4, 2.92]}, "r²SCAN+rVV10": {"for_electrons": [1.94, 2.41], "for_holes": [2.66, 2.19]}, "PBEsol": {"for_electrons": [1.72, 2.18], "for_holes": [2.32, 1.86]}, "LDA": {"for_electrons": [1.69, 2.14], "for_holes": [2.29, 1.84]}, "RPBE": {"for_electrons": [1.76, 2.23], "for_holes": [2.38, 1.91]}, "PBEsol_on_a_finer_k-mesh": {"for_electrons": [1.72, 2.17], "for_holes": [2.32, 1.86]}}, "upward_field_in_the_film_MV_per_cm": {"r²SCAN+rVV10": 2.1, "PBEsol": 2.0, "LDA": 2.0, "RPBE": 2.1}, "r²SCAN+rVV10_in_the_middle": {"upward_polarisation_of_its_structure_at_no_field_uC_per_cm2": 58.0, "upward_displacement_field_uC_per_cm2": 59.0, "strain_across_the_film_percent": -0.2}, "r²SCAN+rVV10_cation_planes_from_the_bottom": {"height_A": [0.0, 2.51, 5.04, 7.57, 10.1, 12.62, 15.14, 17.66, 20.17, 22.58], "cations'_offset_above_their_layer's_anions_A": [null, 0.3, 0.31, 0.31, 0.31, 0.31, 0.31, 0.32, 0.34, null], "that_offset_in_the_bulk_A": [0.29, 0.29, 0.29, 0.29, 0.29, 0.29, 0.29, 0.29, 0.29, 0.29], "states_at_the_Fermi_level_per_eV_and_cation": [0.038, 0.0022, 0.00013, 1.1e-05, 1.1e-06, 1.9e-06, 2.6e-05, 0.00037, 0.0042, 0.07], "cations'_mean_Bader_charge_e": [2.58, 2.67, 2.67, 2.67, 2.67, 2.67, 2.67, 2.67, 2.67, 2.42]}, "r²SCAN+rVV10_interfaces": {"bottom": {"outermost_cations_to_the_electrode's_first_plane_A": 2.76, "that_plane's_buckling_A": 0.35, "outermost_non-metals'_heights_beyond_those_cations_A": {"O": [1.24, 1.24, 1.25, 1.27]}, "contacts_from_the_film_to_the_electrode": [{"pair": "O–Ni", "per_nm2": 15.1, "shortest_and_mean_A": [1.87, 1.96]}, {"pair": "Hf–Ni", "per_nm2": 9.5, "shortest_and_mean_A": [2.75, 3.15]}, {"pair": "Zr–Ni", "per_nm2": 13.3, "shortest_and_mean_A": [2.87, 3.28]}], "Bader_charge_of_the_electrode's_nearer_half_e_per_nm2": 2.2, "outermost_non-metals'_mean_Bader_charges_e": {"O": -1.23}, "mean_moment_in_the_electrode's_first_plane_muB": 0.79, "search": "PET-MAD relaxed 192 structures, and DFT tried 4. In J/m² over the chosen one they had 0.07, 0.00, 0.04, 0.04 in r²SCAN+rVV10, roughly, and -0.00, 0.00, 0.02, 0.04 on PET-MAD."}, "top": {"outermost_cations_to_the_electrode's_first_plane_A": 2.29, "that_plane's_buckling_A": 0.47, "outermost_non-metals'_heights_beyond_those_cations_A": {"O": [0.17, 0.28, 0.33, 0.57]}, "contacts_from_the_film_to_the_electrode": [{"pair": "O–Ni", "per_nm2": 9.5, "shortest_and_mean_A": [1.97, 2.02]}, {"pair": "Hf–Ni", "per_nm2": 13.3, "shortest_and_mean_A": [2.55, 2.86]}, {"pair": "Zr–Ni", "per_nm2": 20.8, "shortest_and_mean_A": [2.57, 3.13]}], "Bader_charge_of_the_electrode's_nearer_half_e_per_nm2": -1.19, "outermost_non-metals'_mean_Bader_charges_e": {"O": -1.26}, "mean_moment_in_the_electrode's_first_plane_muB": 0.64, "search": "PET-MAD relaxed 192 structures, and DFT tried 4. In J/m² over the chosen one they had 0.00, 0.01, 0.01, 0.33 in r²SCAN+rVV10, roughly, and 0.00, 0.01, 0.02, 0.23 on PET-MAD."}}, "r²SCAN+rVV10_structure": {"formula": "O80Zr20Hf20Ni54", "cell_A": [[5.247, 5.035, 0.0], [-5.244, 5.035, 0.0], [-1.273, 3.327, 36.46]], "only_these_atoms_are_printed": "those from 0.7 Å inside the outermost cations' planes to 3.7 Å outside", "atoms_x_y_z_A": "Ni -0.23 1.23 -2.89; Ni 1.52 6.28 -2.85; Ni -2.01 6.29 -2.83; Ni -1.97 2.81 -2.78; Ni 3.25 4.70 -2.77; Ni 1.49 2.82 -2.77; Ni -3.72 4.70 -2.74; Ni -0.25 4.63 -2.69; Ni -0.24 7.87 -2.54; O 1.08 3.89 -1.27; O -1.51 3.83 -1.25; O 1.03 8.72 -1.24; O 3.76 3.75 -1.24; Zr -2.75 2.66 -0.03; Zr 2.45 2.66 -0.03; Hf -0.15 9.92 0.00; Hf -0.15 4.89 0.05; O 3.36 5.95 0.62; O -1.89 5.98 0.63; O 0.71 1.59 0.64; O 0.75 6.61 0.67; Hf 0.17 2.60 22.52; Zr -2.52 5.10 22.60; Hf 0.20 7.53 22.60; Zr 2.85 4.97 22.61; O -3.09 7.07 22.75; O -0.46 0.74 22.86; O 2.07 6.80 22.91; O -0.60 5.71 23.16; Ni 1.94 2.76 24.62; Ni 0.30 4.54 24.66; Ni 0.09 1.00 24.75; Ni 1.98 6.37 24.84; Ni -1.43 6.31 24.90; Ni -1.48 2.94 24.93; Ni -3.23 4.56 25.01; Ni 3.62 4.46 25.02; Ni 0.24 8.06 25.09"}}, "run_times": ["r²SCAN+rVV10 relaxation of the film's bulk crystal in VASP (12 atoms): 974 s on 32 vCPUs (AMD EPYC).", "r²SCAN+rVV10, PBEsol, LDA, RPBE, TASK band edges of the film's bulk crystal in VASP (12 atoms): 110 s on 32 vCPUs (AMD EPYC).", "HSE06 band edges of the film's bulk crystal in VASP (12 atoms): 2,856 s on 32 vCPUs (AMD EPYC).", "r²SCAN+rVV10 Berry phases and PBEsol optical permittivity of the film's bulk crystal in VASP (12 atoms): 1,084 s on 32 vCPUs (AMD EPYC).", "r²SCAN+rVV10 relaxation of an electrode's bulk crystal in VASP (4 atoms): 412 s on 16 vCPUs (AMD EPYC).", "search for an interface's structure with the learned potential PET-MAD, 2 runs (102 atoms): 601 to 610 s each on 32 vCPUs (AMD EPYC).", "first relaxation of a capacitor with the learned potential PET-MAD, 8 runs (126 to 174 atoms): 13 to 31 s each on 8 vCPUs (AMD EPYC, Intel Xeon).", "r²SCAN+rVV10 relaxation of a capacitor in VASP, with steps from PET-MAD, 9 runs (126 to 174 atoms): 5,775 to 18,954 s each on 32 vCPUs (AMD EPYC, Intel Xeon).", "r²SCAN+rVV10 single point of a capacitor in VASP, with Bader charges by critic2 (174 atoms): 8,809 s on 32 vCPUs (AMD EPYC).", "PBEsol, LDA, RPBE single points of a capacitor in VASP (174 atoms): 11,469 s on 32 vCPUs (AMD EPYC).", "PBEsol single point of a capacitor in VASP (174 atoms): 8,724 s on 32 vCPUs (Intel Xeon).", "single points of a capacitor in VASP, with no result: 7,086 s on 32 vCPUs (AMD EPYC).", "r²SCAN+rVV10 band edges and Berry phase of a crystal that repeats the film's middle in VASP (12 atoms): 81 s on 32 vCPUs (Intel Xeon)."]}